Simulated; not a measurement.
{"formula": "W3MoTe8", "space_group": "P-6m2", "property": "spin–orbit splittings at the band edges", "method": {"name": "r²SCAN with spin–orbit coupling", "program": "dft", "known_error": "In our tests on 11 semiconductors with no atom heavier than tellurium, r²SCAN's split-off energies were typically 5% under the measured ones (in Carrier and Wei, arXiv:cond-mat/0403409), while its gaps are usually too narrow, and its spin splittings have had only one test against measurement (Sakano et al., arXiv:1205.3005)."}, "notes": ["The bands, and so the gap, were made self-consistent with spin–orbit coupling, with no atom moved.", "Coordinates of k are in the reciprocal axes of the conventional cell.", "The remaining notes are on the crystal's structure and ground state.", "Without spin–orbit coupling, a narrow gap in r²SCAN+rVV10 of a compound of Sb, Te, Hg or Tl can be too wide as well as too narrow.", "With spin–orbit coupling a gap in r²SCAN+rVV10 is usually too narrow, so it needn't be nearer the real one than the gap without."], "values": {"r²SCAN_gap_without_the_coupling_eV": 0.93, "r²SCAN_gap_with_the_coupling_eV": 0.7, "valence_top_at": "K", "conduction_bottom_at": "near k = (0.19, 0.19, 0)", "valence_spin_splitting_meV": 22, "conduction_spin_splitting_meV": 47}, "structure": {"cell": {"a": 3.54, "c": 28.406}, "sites": [["W", "1a", 0, 0, 0], ["W", "2h", "1/3", "2/3", 0.2501], ["Mo", "1b", 0, 0, 0.5], ["Te", "2g", 0, 0, 0.1868], ["Te", "2g", 0, 0, 0.3134], ["Te", "2h", "1/3", "2/3", 0.0633], ["Te", "2h", "1/3", "2/3", 0.4368]], "relaxed_in": "r²SCAN+rVV10", "starting_structure": "a calculated one from the Alexandria database"}, "ground_state": {"method": "r²SCAN+rVV10", "program": "dft", "energy_above_hull_meV_per_atom": 23, "magnetic_order": "none"}, "notes_on_the_results": {"notes": ["Without the coupling, the valence edge at K has three levels within 166 meV. With it, the second pair of levels there lies 52 meV lower than the first, and the third 542 meV lower. The closest fit to one threefold level has a split-off energy of 430 meV. That doesn't count as a value, since without the coupling another level lies only 123 meV beyond them, and may be among those pairs.", "Without the coupling, the conduction edge isn't a threefold level that lies clear of the other bands, so it gets no split-off energy.", "Spins at the valence edge: the band's two branches lie 22 meV apart, with their spins along [0 0 1]. The edge is a valley away from the k-points at which time reversal makes them meet, so it has no linear coefficient.", "Spins at the conduction edge: the band's two branches lie 47 meV apart, with their spins along [0 0 1]. The edge is a valley away from the k-points at which time reversal makes them meet, so it has no linear coefficient."]}, "run_times": {"this_property": ["r²SCAN single point, 2 runs (12 atoms): 13 s (49 k-points) and 31 s (242 k-points) on 4 vCPUs (AMD EPYC).", "r²SCAN single point with band energies (12 atoms, 162 k-points, bands at 61 k-points): 17 s on 16 vCPUs (AMD EPYC).", "r²SCAN single point with band energies (12 atoms, 162 k-points, bands at 11 k-points): 29 s on 4 vCPUs (AMD EPYC).", "r²SCAN+SOC single point with band energies (12 atoms, 64 k-points, with a search for the band edges over many further k-points): 59 s on 16 vCPUs (AMD EPYC).", "Together these used 25 vCPU-minutes."]}}